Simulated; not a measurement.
{"material": "amorphous Hf₅₁Al₂₉Ta₂₀ oxide", "nominal_atomic_percent": {"Al": 9.81, "Hf": 17.26, "O": 66.16, "Ta": 6.77}, "how_its_cells_were_made": "The learned potential PET-MAD-S 1.6 cooled 6 melts of about 98 atoms (starting temperature 4000 to 4500 K) at 88 to 98 K/ps, with its pressure corrected to DFT's, to 45% of their starting temperature, and then to 300 K in a few ps. VASP, in r²SCAN+rVV10 without spin, then relaxed each glass's atoms and volume at 0 K. Springs kept the hot anions from pairing. So fast a quench leaves more disorder than a real glass has, and the composition may really crystallise or unmix.", "cell": "Number 4 of 6. One cell's values scatter about the glass's.", "atoms_in_the_cell": {"Al": 11, "Hf": 17, "O": 68, "Ta": 7}, "structure": {"method": "A learned potential's quench, last relaxed in r²SCAN+rVV10 by our DFT code.", "cubic_cell_side_angstrom": 10.707, "positions_angstrom": {"Al": [[6.89, 6.26, 5.12], [0.18, 8.75, 0.47], [4.49, 2.95, 8.56], [8.68, 2.11, 4.04], [6.46, 5.09, 9.23], [4.81, 8.79, 1.94], [9.6, 4.2, 8.77], [8.69, 0.21, 6.73], [1.97, 6.71, 4.89], [8.84, 7.0, 9.31], [5.66, 0.79, 6.99]], "Hf": [[7.3, 9.06, 0.26], [4.4, 5.73, 6.54], [9.88, 7.86, 6.2], [0.25, 1.18, 9.26], [7.35, 1.88, 9.45], [1.66, 4.11, 10.59], [9.26, 7.06, 2.41], [1.68, 3.83, 7.06], [5.58, 8.21, 8.17], [3.94, 1.98, 0.82], [9.44, 4.05, 1.44], [10.56, 0.91, 1.75], [8.21, 9.67, 3.99], [1.58, 7.18, 8.27], [3.16, 9.54, 9.91], [6.83, 1.3, 1.71], [5.28, 3.01, 4.13]], "O": [[5.75, 4.87, 5.34], [3.23, 8.58, 1.04], [1.8, 8.13, 3.73], [1.04, 8.55, 6.74], [1.88, 10.65, 8.53], [3.92, 9.65, 3.36], [3.02, 10.12, 5.54], [2.25, 5.61, 3.46], [2.33, 5.81, 6.45], [10.44, 10.47, 10.65], [8.67, 0.53, 2.61], [7.19, 2.59, 3.28], [2.9, 0.44, 0.29], [3.77, 3.9, 7.25], [7.33, 0.78, 7.68], [5.98, 10.14, 1.59], [9.29, 7.92, 0.05], [8.68, 3.32, 5.33], [7.39, 8.0, 9.08], [0.71, 4.41, 1.83], [9.52, 5.2, 3.4], [2.68, 5.79, 0.55], [7.17, 6.62, 3.44], [8.42, 9.24, 6.22], [5.33, 4.51, 2.69], [9.5, 8.16, 4.14], [8.48, 6.18, 5.93], [1.22, 2.87, 8.79], [0.81, 3.85, 5.02], [8.24, 2.63, 0.67], [5.19, 9.39, 9.71], [3.25, 3.23, 4.27], [3.67, 7.35, 5.26], [9.23, 2.45, 8.87], [8.25, 8.79, 2.09], [10.37, 4.47, 7.22], [6.29, 9.26, 4.2], [4.4, 7.06, 2.61], [8.61, 0.7, 5.07], [10.08, 2.6, 2.97], [3.52, 3.26, 9.97], [4.95, 1.71, 2.56], [0.73, 9.79, 2.06], [5.81, 2.0, 0.11], [7.7, 0.23, 10.51], [5.3, 9.75, 6.78], [0.43, 2.22, 0.39], [10.29, 4.65, 10.33], [1.39, 8.34, 9.91], [0.57, 10.38, 4.86], [1.75, 1.79, 6.47], [1.76, 5.3, 8.83], [5.98, 7.74, 0.97], [3.49, 7.99, 8.26], [5.55, 1.64, 5.52], [8.16, 5.67, 1.32], [0.27, 6.45, 5.28], [1.6, 1.31, 2.97], [5.9, 5.21, 0.14], [10.29, 0.31, 7.45], [10.13, 7.16, 8.15], [4.7, 1.27, 8.32], [6.22, 3.47, 8.64], [2.77, 3.33, 1.65], [5.89, 7.41, 6.09], [5.41, 6.12, 8.25], [8.2, 5.36, 8.98], [0.49, 7.31, 1.63]], "Ta": [[2.48, 6.84, 1.99], [4.67, 8.97, 5.11], [9.77, 4.79, 5.28], [1.92, 10.01, 3.59], [1.49, 10.69, 6.62], [1.67, 3.36, 3.26], [6.09, 5.93, 1.85]]}}, "density": {"method": "The volume that VASP's r²SCAN+rVV10 gave after the learned potential's quench.", "known_error": "It was 4% from the measured density (root mean square) in 45 oxide glasses and dense films.", "g_per_cm3": 7.69}, "thermal_conductivity": {"method": "Calculated by the harmonic theory of Allen and Feldman, in r²SCAN+rVV10 without spin, by our plane-wave PAW DFT code. That relaxed the cell's atoms again at its volume, to 0.003 eV/Å, and found its force constants by perturbation theory, at 500 eV and Γ. They were interpolated to 4×4×4 wavevectors, with the long-ranged forces of the Born charges. A mode's diffusivity sums its couplings to the others by the heat flux, and we gave that sum's delta function a Gaussian's standard deviation of 1.2 meV, which is four spacings of the lower half of the modes. The modes have Bose–Einstein statistics, and the structure is frozen at every temperature. Anharmonicity, the long free paths of sound waves, any electrons' heat and a film's interfaces are left out.", "known_error": "It usually reads low, and it failed its check on films. For about 55 bulk oxide glasses at room temperature, it gave a median 0.8 of the measured value, and 0.65 to 1.1 for eight in ten. About a quarter of those were measured as diffusivities, which we multiplied by our own heat capacities. For 19 oxide and nitride films the median was 0.8 too, but that range was 0.5 to 1.6, and it predicted the changes between one laboratory's films no better than assuming none. In–Zn and In–Ga–Zn oxides read 0.45 to 0.75, and no oxide of Hf or Zr could be checked. Other temperatures are nearly unchecked, and the cold values can be much lower still, as Si₃N₄'s was at 100 K.", "at_300_k_w_per_m_k": 0.824, "along_x_y_and_z_at_300_k_w_per_m_k": [0.814, 0.831, 0.828], "by_temperature_w_per_m_k": {"100 K": 0.382, "150 K": 0.541, "200 K": 0.663, "250 K": 0.756, "300 K": 0.824, "400 K": 0.914, "500 K": 0.966, "600 K": 0.998}}, "dielectric_response": {"method": "Perturbation theory in r²SCAN+rVV10 by our DFT code, on a shifted 2×2×2 mesh, with the ions' part from the harmonic modes at Γ. One soft mode can dominate that part in a cell.", "known_error": "These weren't themselves checked against measurements. In 356 oxide cells both constants were a median 2% above those of a method in VASP, whose static constant erred by about 25% against measured oxides. That one was 1.6 to 1.8 times too high for five of nine films with much La or Zr, and only 0.4 to 0.6 of the four highest measured constants, those of Nb₂O₅, SrTa₂O₆, LaLuO₃ and a bismuth borate.", "electronic_dielectric_constant": 4.02, "static_dielectric_constant": 16.1, "mean_born_charges_e": {"Al": 3.05, "Hf": 4.91, "O": -2.33, "Ta": 5.9}}, "run_times": ["r²SCAN+rVV10 relaxation, perturbation theory with a field and Allen–Feldman sums in our DFT code (103 atoms): 556 s on 16 vCPUs (AMD EPYC)."]}